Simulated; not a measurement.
{"formula": "C9H8O4S", "space_group": "P-1", "property": "orbital make-up of the electronic states", "method": {"name": "r²SCAN+rVV10, with Löwdin's projections of the states", "program": "our DFT code", "known_error": "In our tests on 61 crystals, our DFT code and VASP agreed within 0.05 eV on a centre and 1 point on a share nine times in ten, but another choice of orbitals often changes a share by 10 to 60% of itself, and typically moves a centre by 0.1 eV, or by 0.3 for an early metal's d and 0.7 for a metal's p."}, "notes": ["Our DFT code projects the states on free atoms' orbitals, made orthogonal by Löwdin's method, and our own script averages over energy, so counts and shares are approximate.", "A shell's centre is the mean energy of the middle 80% of its filled states, over all its element's atoms, and its marks are the means around their 10% and 90% points. Its count includes its share of the bonds, so a formally empty shell has one too.", "Energies are from the valence-band top, and states are counted down to −12 eV. A shell may have gaps between its marks, so its centre is a mean and needn't be a level. Weight in a distant band can pull a mark far out, and the centre too.", "The shares of the highest filled and the lowest empty state are means over any states that are degenerate with them. Those within 0.3 eV can differ, since a flatter band nearby can outweigh that state.", "The rest of the states lies in shells that aren't named, such as most elements' outer s, or in no orbital, as between the atoms.", "The remaining notes are on the crystal's structure and ground state.", "In a crystal of molecules, the gap in r²SCAN+rVV10 was typically 35 to 45% narrower than by G₀W₀ in our tests."], "caution": "Some of these results are doubtful; see the notes after them.", "structure": {"cell": {"a": 4.93, "b": 9.193, "c": 10.487, "alpha": 69.69, "beta": 80.23, "gamma": 78.25}, "sites": [["C", "2i", 0.0872, 0.4215, 0.276], ["C", "2i", 0.0892, 0.2974, 0.7901], ["C", "2i", 0.0874, 0.7147, 0.2957], ["C", "2i", 0.0865, 0.4475, 0.8001], ["C", "2i", 0.2469, 0.9794, 0.8264], ["C", "2i", 0.2593, 0.4361, 0.3607], ["C", "2i", 0.2587, 0.584, 0.369], ["C", "2i", 0.2612, 0.4692, 0.8898], ["C", "2i", 0.3555, 0.9956, 0.6797], ["H", "2i", 0.0314, 0.9586, 0.8485], ["H", "2i", 0.0823, 0.3081, 0.2672], ["H", "2i", 0.102, 0.8265, 0.3043], ["H", "2i", 0.3718, 0.8754, 0.8904], ["H", "2i", 0.3023, 0.9407, 0.5266], ["H", "2i", 0.3931, 0.3339, 0.4188], ["H", "2i", 0.3944, 0.6006, 0.4322], ["H", "2i", 0.3697, 0.6166, 0.9539], ["O", "2i", 0.2136, 0.933, 0.6228], ["O", "2i", 0.2356, 0.6136, 0.8922], ["O", "2i", 0.4204, 0.3594, 0.9597], ["O", "2i", 0.4394, 0.9419, 0.3789], ["S", "2i", 0.307, 0.1321, 0.884]], "relaxed_in": "r²SCAN+rVV10", "starting_structure": "a measured one from the Crystallography Open Database"}, "values": {"filled_shells": {"C 2p": {"electrons_per_atom": 2.6, "centre_eV": -5.45, "lower_mark_eV": -9.5, "upper_mark_eV": -1.7}, "H 1s": {"electrons_per_atom": 0.6, "centre_eV": -6.5, "lower_mark_eV": -10.5, "upper_mark_eV": -3.6}, "O 2p": {"electrons_per_atom": 4.6, "centre_eV": -4.93, "lower_mark_eV": -9.1, "upper_mark_eV": -2.1}, "S 3p": {"electrons_per_atom": 3.8, "centre_eV": -2.96, "lower_mark_eV": -7.1, "upper_mark_eV": -0.3}}, "shares_within_0.3_eV_of_the_valence_band_top_percent": {"S 3p": 54, "C 2p": 42, "O 2p": 2, "H 1s": 1, "the rest": 2}, "shares_within_0.3_eV_of_the_conduction_band_bottom_percent": {"C 2p": 75, "O 2p": 16, "S 3p": 3, "H 1s": 1, "the rest": 5}, "shares_of_the_highest_filled_state_percent": {"S 3p": 55, "C 2p": 41, "H 1s": 2, "O 2p": 1, "the rest": 1}, "shares_of_the_lowest_empty_state_percent": {"C 2p": 74, "O 2p": 18, "S 3p": 2, "H 1s": 1, "the rest": 6}}, "ground_state": {"method": "r²SCAN+rVV10", "program": "our DFT code", "energy_above_hull_meV_per_atom": 179, "magnetic_order": "none"}, "notes_on_the_results": {"notes": ["What a shell has below the lowest energy that is counted, as in the 2s bands of N, O and F, is left out, so its count can be short. That limit may run through a band here, so the marks and centres of H 1s may depend on it.", "The remaining notes are on the crystal's structure and ground state.", "Its volume ends 7% smaller than in the measured structure from which it began. The calculation leaves out thermal and zero-point expansion."]}, "run_times": {"this_property": ["Our DFT code, r²SCAN+rVV10 single point with density of states (44 atoms, 54 k-points, 504-point k-mesh for the density of states): 2.4 min on 16 vCPUs (Intel Xeon)."]}}